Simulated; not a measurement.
{"formula": "Sr2ZnScO5", "space_group": "Cmc2_1", "property": "magnetic ground state among collinear orders", "method": {"name": "r²SCAN", "program": "dft", "known_error": "On oxides and halides that come out as metals without a U in our tests, it told rightly whether a magnet has a net moment or is an antiferromagnet in 25 of 44, and gave moments to 32 of 38 that have no magnetic order. Its competing phases and elements may have used any of our builds. Put on one zero, their energies agreed within 0.13 meV per atom in nine of ten, but about one magnetic run in fifty ended in another state."}, "notes": ["The moments are spins alone, and a site's is that within a sphere whose radius is about 0.4 of its atom's shortest bond.", "A label such as O1 counts that element's sites, in the structure's order.", "r²SCAN can give a metal moments that are too large, or that the real one lacks, and can choose the wrong order."], "caution": "Some of these results are doubtful; see the notes after them.", "structure": {"cell": {"a": 3.301, "b": 14.037, "c": 10.337}, "sites": [["Sr", "4a", 0, 0.1166, 0], ["Sr", "4a", 0, 0.1318, 0.4081], ["Zn", "4a", 0, 0.4907, 0.2264], ["Sc", "4a", 0, 0.2141, 0.6979], ["O", "4a", 0, 0.0592, 0.6609], ["O", "4a", 0, 0.2882, 0.0627], ["O", "4a", 0, 0.2999, 0.328], ["O", "4a", 0, 0.3635, 0.6963], ["O", "4a", 0, 0.4995, 0.9119]], "relaxed_in": "r²SCAN", "starting_structure": "a calculated one from the Alexandria database"}, "values": {"magnetic_order": "ferromagnetic", "kind_of_order_is_decided_in_this_method": true, "net_moment_μB_per_formula_unit": 1.0, "magnetisation_T": 0.097, "site_moments_μB": {"Zn": 0.08, "O1": 0.23, "O2": 0.21, "O3": 0.12, "O4": 0.11, "O5": 0.24}, "spin_polarisation_at_fermi_level_percent": -99, "whole_band_gap_of_the_insulating_spin_eV": 4.26, "list_of_orders": [{"order": "parallel spins", "energy_meV_per_magnetic_atom": 0}, {"order": "spins opposed in none of the O1–O5 pairs at 3.17 Å and all of the O2–O5 pairs at 4.64 Å", "energy_meV_per_magnetic_atom": 9.8}, {"order": "spins opposed in all of the O1–O5 pairs at 3.17 Å and all of the O2–O5 pairs at 4.64 Å", "energy_meV_per_magnetic_atom": 12.1}]}, "ground_state": {"method": "r²SCAN", "program": "dft", "energy_above_hull_meV_per_atom": 114}, "notes_on_the_results": {"notes": ["By their coarse meshes of k-points, the list's energies can be several meV off.", "The polarisation is averaged over about 0.1 eV, and is negative since it favours the minority spin.", "This is the lowest state found from 26 collinear starts. The list's distances and energies, per magnetic atom, are from rougher runs with fewer k-points, on the structure relaxed from parallel spins. With the two compared states relaxed and with the full k-points, the best other state lies 9.1 meV per magnetic atom higher. The list leaves out further states, from +12.4 up. The atoms that count as magnetic here are 3/5 of the O.", "It is a half-metal, with its gap in the majority spin. The crystal's carriers and moments are those of holes in its anions' p bands. A functional without exact exchange spreads such holes too far, and so can a hybrid on the same symmetric structure. A real crystal would probably trap them, on single anions or in bonds between two, and not be a magnetic metal."]}}